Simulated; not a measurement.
{"formula": "CuOsBr6", "space_group": "C2/m", "property": "orbital make-up of the electronic states", "method": {"name": "r²SCAN+U+rVV10 (U = 3 eV on Cu), with Löwdin's projections of the states", "program": "our DFT code", "known_error": "In our tests on eleven compounds of Cr to Ni, VASP's U, which acts on other orbitals than our DFT code's, gave the d states 1 to 9 points more of the valence edge, in one made the lowest empty state another band's, and moved the d states' centre up by up to 0.4 eV and the anion's p down by up to 0.6 in the five where those were compared, while another choice of orbitals often changes a share by 10 to 60% of itself."}, "notes": ["Our DFT code projects the states on free atoms' orbitals, made orthogonal by Löwdin's method, and our own script averages over energy, so counts and shares are approximate.", "A shell's centre is the mean energy of the middle 80% of its filled states, over all its element's atoms, and its marks are the means around their 10% and 90% points. Its count includes its share of the bonds, so a formally empty shell has one too.", "Energies are from the valence-band top, and states are counted down to −12 eV, or −17 for Br 4p. A shell may have gaps between its marks, so its centre is a mean and needn't be a level. Weight in a distant band can pull a mark far out, and the centre too.", "The U lowers the filled states of the shell that it acts on and raises the empty ones, so these figures depend on its size.", "The shares of the highest filled and the lowest empty state are means over any states that are degenerate with them. Those within 0.3 eV can differ, since a flatter band nearby can outweigh that state.", "The rest of the states lies in shells that aren't named, such as most elements' outer s, or in no orbital, as between the atoms. Most metals' empty p shells aren't projected on, so their neighbours' counts and shares take in part of that weight.", "These states are calculated without spin–orbit coupling, which would split Br 4p and Os 5d.", "The remaining notes are on the crystal's structure and ground state.", "The magnetic orders were compared without spin–orbit coupling, which is strong on Os, and can change which is lowest.", "r²SCAN+U+rVV10 can choose the wrong magnetic order, or give one to a crystal that really has none."], "caution": "The crystal's structure or ground state is in some doubt; see the notes after the results.", "structure": {"cell": {"a": 6.59, "b": 10.792, "c": 7.227, "beta": 123}, "sites": [["Cu", "2a", 0, 0, 0], ["Os", "2c", 0, 0, 0.5], ["Br", "4i", 0.4386, 0, 0.7189], ["Br", "8j", 0.0028, 0.1557, 0.2432]], "relaxed_in": "r²SCAN+U+rVV10 (U = 3 eV on Cu)", "starting_structure": "a calculated one from the Alexandria database"}, "values": {"filled_shells": {"Cu 3d": {"electrons_per_atom": 9.5, "centre_eV": -3.95, "lower_mark_eV": -5.4, "upper_mark_eV": -2.6}, "Os 5d": {"electrons_per_atom": 6.3, "centre_eV": -2.75, "lower_mark_eV": -4.9, "upper_mark_eV": -0.2}, "Br 4p": {"electrons_per_atom": 5.3, "centre_eV": -2.64, "lower_mark_eV": -5.0, "upper_mark_eV": -0.8}}, "shares_within_0.3_eV_of_the_valence_band_top_percent": {"Os 5d": 55, "Br 4p": 42, "the rest": 2}, "shares_within_0.3_eV_of_the_conduction_band_bottom_percent": {"Br 4p": 55, "Cu 3d": 41, "Os 5d": 1, "the rest": 2}, "shares_of_the_highest_filled_state_percent": {"Os 5d": 61, "Br 4p": 37, "the rest": 2}, "shares_of_the_lowest_empty_state_percent": {"Br 4p": 53, "Cu 3d": 44, "Os 5d": 1, "the rest": 2}}, "ground_state": {"method": "r²SCAN+U+rVV10", "program": "our DFT code", "energy_above_hull_meV_per_atom": 19, "magnetic_order": "antiferromagnetic"}, "notes_on_the_results": {"notes": ["The remaining notes are on the crystal's structure and ground state.", "The crystal's relaxation moved far from the starting structure.", "The electrons with a U may settle in several states, and this is the lowest that a search found in this cell.", "The crystal has moments on Os, which has no U, and in our tests on such compounds the gap in r²SCAN+U+rVV10 was typically a third of HSE06's."]}, "run_times": {"this_property": ["Our DFT code, r²SCAN+U+rVV10 single point with density of states (32 atoms, 45 k-points, 270-point k-mesh for the density of states, spin-polarised): 3.4 min on 16 vCPUs (Intel Xeon)."]}}